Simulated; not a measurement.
{"material": "amorphous Ge₁₄Sb₁₄As₈Te₆₄", "nominal_atomic_percent": {"As": 8.0, "Ge": 14.0, "Sb": 14.0, "Te": 64.0}, "how_its_cells_were_made": "A learned potential (a NEP) cooled 6 melts of about 100 atoms (starting temperature 1200 K) at 0.7 K/ps, under 0.3 GPa, and another, PET-MAD, annealed them. VASP, in r²SCAN+rVV10 without spin, then relaxed each glass's atoms and volume at 0 K. The melts were cooled under a load, which was chosen to bring six trial glasses near their measured densities. So fast a quench leaves more disorder than a real glass has, and the composition may really crystallise or unmix.", "cell": "Number 1 of 6. One cell's values scatter about the glass's.", "atoms_in_the_cell": {"As": 8, "Ge": 14, "Sb": 14, "Te": 64}, "structure": {"method": "A learned potential's quench, last relaxed in r²SCAN+rVV10 by our DFT code.", "cubic_cell_side_angstrom": 15.077, "positions_angstrom": {"As": [[6.89, 2.05, 6.09], [5.96, 0.04, 7.21], [6.28, 0.52, 9.62], [12.39, 6.92, 3.66], [4.41, 0.9, 12.51], [11.25, 4.74, 4.1], [9.62, 5.99, 5.56], [2.45, 2.44, 2.93]], "Ge": [[11.86, 12.9, 9.15], [0.5, 3.75, 3.75], [9.46, 3.64, 0.62], [12.75, 11.62, 2.27], [7.33, 4.01, 10.92], [5.29, 7.01, 9.74], [5.34, 8.75, 7.67], [8.05, 6.7, 2.24], [12.67, 4.47, 6.07], [9.15, 11.31, 1.02], [5.71, 3.71, 7.45], [5.66, 0.25, 0.42], [4.6, 13.48, 12.69], [5.65, 10.4, 11.18]], "Sb": [[14.56, 5.9, 0.97], [0.11, 0.19, 9.93], [11.1, 0.14, 0.81], [14.06, 7.83, 12.27], [0.92, 4.18, 12.29], [13.02, 12.5, 5.78], [3.36, 6.45, 1.8], [9.47, 1.58, 7.0], [3.78, 14.3, 3.17], [1.43, 11.07, 4.57], [8.02, 11.31, 8.42], [5.92, 10.34, 2.27], [10.63, 7.55, 9.97], [9.06, 6.89, 13.63]], "Te": [[6.9, 1.17, 13.37], [4.71, 2.66, 9.62], [9.1, 13.56, 14.77], [1.84, 8.15, 8.26], [10.44, 13.35, 11.29], [6.36, 0.46, 2.88], [4.86, 11.14, 8.75], [4.41, 12.04, 4.69], [12.72, 12.99, 12.83], [10.34, 2.13, 13.78], [2.57, 10.41, 2.02], [7.56, 9.42, 6.39], [5.86, 7.79, 3.53], [0.23, 11.53, 7.62], [1.26, 8.75, 0.28], [4.49, 4.1, 3.01], [14.8, 3.36, 9.68], [3.7, 4.81, 6.18], [8.15, 13.72, 6.74], [2.77, 14.47, 9.4], [10.99, 8.85, 12.44], [12.4, 14.84, 7.5], [7.59, 9.53, 14.99], [4.88, 5.19, 12.26], [11.04, 3.9, 8.04], [2.62, 12.1, 11.69], [2.47, 5.38, 8.66], [7.15, 4.78, 0.02], [13.62, 3.41, 2.07], [3.37, 1.38, 14.86], [3.17, 1.19, 5.21], [3.28, 8.56, 5.97], [1.57, 14.04, 6.83], [8.71, 1.55, 9.76], [9.93, 5.12, 11.48], [14.68, 12.7, 0.84], [10.06, 8.13, 3.98], [10.85, 5.91, 0.62], [13.42, 7.23, 9.63], [11.35, 9.92, 0.9], [12.6, 2.08, 10.87], [9.67, 1.89, 2.56], [0.78, 0.06, 12.66], [1.85, 4.58, 0.18], [13.49, 5.17, 13.28], [6.9, 12.61, 11.77], [7.79, 4.72, 4.13], [1.0, 6.33, 3.7], [7.31, 5.5, 8.58], [8.21, 11.59, 3.41], [5.12, 7.11, 14.2], [13.67, 1.66, 13.41], [14.17, 12.19, 10.24], [11.26, 13.4, 3.44], [14.43, 10.71, 14.04], [3.77, 9.78, 12.89], [0.22, 13.66, 4.09], [13.21, 7.05, 6.21], [13.75, 9.97, 4.07], [7.36, 8.51, 10.82], [4.96, 12.82, 0.12], [11.01, 10.87, 7.75], [1.68, 6.81, 11.65], [14.68, 2.79, 5.97]]}}, "density": {"method": "The volume that VASP's r²SCAN+rVV10 gave after the learned potential's quench.", "known_error": "It was about 4% under the measured density in 32 chalcogenide glasses and films.", "g_per_cm3": 5.57}, "thermal_conductivity": {"method": "Calculated by the harmonic theory of Allen and Feldman, in r²SCAN+rVV10 without spin, by our plane-wave PAW DFT code. That relaxed the cell's atoms again at its volume, to 0.003 eV/Å, and found its force constants by perturbation theory, at 300 eV and Γ. They were interpolated to 4×4×4 wavevectors. The long-ranged forces of the Born charges are left out in this cell, where the filled and empty levels at that k-point, which may be a defect's, lie within 0.5 eV, and the levels there are smeared by 0.05 eV. A mode's diffusivity sums its couplings to the others by the heat flux, and we gave that sum's delta function a Gaussian's standard deviation of 0.28 meV, which is four spacings of the lower half of the modes. The modes have Bose–Einstein statistics, and the structure is frozen at every temperature. Anharmonicity, the long free paths of sound waves, any electrons' heat and a film's interfaces are left out.", "known_error": "It usually reads low, and it failed its check on changes. For about 35 chalcogenide glasses and films at room temperature, it gave a median of about 0.75 of the measured value, and 0.6 to 1.15 for eight in ten. Most bulk selenides read about 0.7, as did Ge₂Sb₂Te₅, the best-measured film, while one laboratory's films and two Te-rich glasses mostly read high. It followed the changes among bulk Ge–Ga–Se glasses, but among like tellurides it did worse than assuming none. Other temperatures are unchecked, and many such glasses soften or crystallise below 600 K.", "at_300_k_w_per_m_k": 0.136, "along_x_y_and_z_at_300_k_w_per_m_k": [0.145, 0.124, 0.138], "by_temperature_w_per_m_k": {"100 K": 0.128, "150 K": 0.133, "200 K": 0.134, "250 K": 0.135, "300 K": 0.136, "400 K": 0.136, "500 K": 0.136, "600 K": 0.136}}, "run_times": ["r²SCAN+rVV10 relaxation, perturbation theory and Allen–Feldman sums in our DFT code (100 atoms): 3,133 s on 16 vCPUs (AMD EPYC)."]}